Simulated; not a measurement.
{"formula": "LaYGa2O6", "space_group": "Pmc2_1", "property": "phonon spectrum", "method": {"name": "harmonic phonons by finite displacements in r²SCAN", "program": "The DFT code for the forces and phonopy 4.13 for the interpolation, with our own scripts for the force constants and sums", "known_error": "In our tests of r²SCAN on insulators without moments, the highest optical frequency at Γ, without any longitudinal shift, was typically 1.3% from the measured one (91 crystals) and the entropy at 298 K 1.2% (62), with nine in ten within about 6 and 4%, but one soft polar mode was 30% too low."}, "notes": ["The force constants are from frozen waves at 8 distinct wavevectors, on a superlattice that is at least 10 Å across.", "The LO–TO splitting is from Born charges and ε∞ found by perturbation theory with r²SCAN.", "The sums over the modes are given whether or not the crystal survives to each temperature, and leave out anharmonicity and thermal expansion.", "An instability between the calculated wavevectors could be missed, as could a weak one to a uniform strain.", "The Debye temperature is that of a Debye spectrum with the same mean frequency, and can lie far from the usual one, which rests on the sound waves.", "The dispersion's lines are in the reciprocal axes of the conventional cell, and run from Γ up to the wave that doubles the primitive cell. A point with * is interpolated, which is least sure for the lowest branches, and can make a real mode imaginary. At ζ = 0 the longitudinal modes have their shift for that direction.", "Wavevectors q are in the reciprocal axes of the conventional cell.", "The remaining notes are on the crystal's structure and ground state.", "The gap in r²SCAN is typically 20 to 30% too narrow, by our tests."], "structure": {"cell": {"a": 7.711, "b": 5.383, "c": 5.522}, "sites": [["La", "2a", 0, 0.2398, 0], ["Y", "2b", 0.5, 0.2626, 0.1002], ["Ga", "4c", 0.2577, 0.2471, 0.5421], ["O", "2a", 0, 0.32, 0.5513], ["O", "2b", 0.5, 0.1486, 0.5058], ["O", "4c", 0.2153, 0.0468, 0.243], ["O", "4c", 0.3063, 0.4565, 0.8335]], "relaxed_in": "r²SCAN", "starting_structure": "a calculated one from the Open Quantum Materials Database"}, "values": {"has_imaginary_modes": false, "highest_frequency_cm-1": 695, "optical_frequencies_at_gamma_cm-1": [101, 113, 123, 127, 128, 157, 161, 162, 168, 168, 173, 185, 189, 190, 190, 221, 221, 224, 244, 253, 262, 267, 282, 286, 286, 292, 297, 307, 316, 318, 323, 326, 348, 356, 367, 370, 370, 371, 378, 394, 395, 420, 435, 465, 479, 502, 526, 530, 540, 542, 549, 561, 566, 589, 656, 658, 693], "frequencies_at_zone_boundary_cm-1": {"q = (1/2, 0, 0)": [73, 76, 83, 89, 119, 125, 125, 134, 139, 148, 149, 162, 162, 175, 179, 187, 208, 215, 218, 232, 236, 239, 247, 256, 265, 287, 288, 295, 298, 300, 301, 313, 321, 326, 339, 342, 350, 373, 375, 383, 389, 391, 417, 420, 426, 471, 485, 495, 509, 517, 524, 537, 556, 560, 567, 582, 594, 665, 680, 695], "q = (0, 1/2, 1/2)": [79, 79, 106, 106, 109, 109, 126, 126, 127, 127, 163, 163, 173, 173, 180, 180, 194, 194, 232, 232, 249, 249, 252, 252, 276, 276, 282, 282, 314, 314, 318, 318, 325, 325, 373, 373, 376, 376, 388, 388, 389, 389, 421, 421, 422, 422, 522, 522, 522, 522, 550, 550, 562, 562, 569, 569, 625, 625, 674, 674], "q = (1/2, 1/2, 0)": [83, 99, 103, 107, 109, 117, 118, 121, 123, 131, 140, 140, 180, 204, 207, 210, 214, 223, 227, 231, 233, 241, 242, 245, 257, 265, 273, 281, 289, 290, 299, 312, 324, 329, 331, 350, 354, 372, 374, 396, 399, 403, 408, 416, 461, 466, 473, 511, 513, 514, 525, 528, 544, 547, 557, 562, 645, 666, 684, 693], "q = (0, 1/2, 0)": [85, 94, 95, 100, 103, 103, 126, 131, 136, 137, 159, 164, 166, 179, 198, 201, 206, 216, 221, 226, 244, 244, 249, 256, 258, 266, 271, 290, 297, 299, 303, 305, 321, 326, 331, 356, 356, 362, 393, 395, 400, 402, 410, 419, 437, 449, 478, 486, 503, 522, 542, 547, 552, 558, 561, 566, 642, 662, 679, 689], "q = (1/2, 1/2, 1/2)": [86, 86, 102, 102, 113, 113, 116, 116, 135, 135, 147, 147, 177, 177, 186, 186, 216, 216, 231, 231, 243, 243, 251, 251, 278, 278, 285, 285, 318, 318, 320, 320, 336, 336, 339, 339, 361, 361, 375, 375, 412, 412, 414, 414, 466, 466, 498, 498, 530, 530, 540, 540, 553, 553, 560, 560, 636, 636, 679, 679], "q = (1/2, 0, 1/2)": [89, 89, 92, 92, 105, 105, 117, 117, 138, 138, 146, 146, 185, 185, 218, 218, 222, 222, 226, 226, 231, 231, 249, 249, 270, 270, 276, 276, 295, 295, 301, 301, 336, 336, 339, 339, 378, 378, 403, 403, 404, 404, 412, 412, 474, 474, 498, 498, 512, 512, 521, 521, 542, 542, 546, 546, 651, 651, 689, 689], "q = (0, 0, 1/2)": [89, 89, 101, 101, 109, 109, 129, 129, 143, 143, 147, 147, 165, 165, 203, 203, 215, 215, 218, 218, 244, 244, 258, 258, 262, 262, 282, 282, 302, 302, 308, 308, 337, 337, 350, 350, 351, 351, 397, 397, 405, 405, 433, 433, 458, 458, 493, 493, 506, 506, 530, 530, 552, 552, 563, 563, 649, 649, 680, 680]}, "dispersion_cm-1": {"(ζ, 0, 0)": {"ζ = 0": [0, 0, 0, 101, 113, 123, 127, 128, 157, 161, 162, 168, 173, 183, 185, 189, 191, 201, 221, 221, 224, 244, 253, 267, 281, 282, 286, 292, 297, 304, 307, 316, 318, 323, 342, 348, 367, 369, 370, 371, 378, 391, 395, 420, 435, 465, 479, 502, 513, 526, 540, 542, 549, 561, 566, 589, 592, 658, 680, 693], "ζ = 1/4*": [41, 45, 69, 101, 107, 120, 127, 130, 149, 153, 163, 169, 172, 174, 181, 188, 201, 205, 217, 225, 228, 242, 255, 261, 271, 284, 287, 295, 302, 302, 305, 309, 322, 323, 342, 343, 358, 371, 371, 381, 389, 393, 394, 423, 428, 475, 475, 503, 515, 516, 534, 539, 552, 562, 564, 586, 593, 661, 680, 694], "ζ = 1/2": [73, 76, 83, 89, 119, 125, 125, 134, 139, 148, 149, 162, 162, 175, 179, 187, 208, 215, 218, 232, 236, 239, 247, 256, 265, 287, 288, 295, 298, 300, 301, 313, 321, 326, 339, 342, 350, 373, 375, 383, 389, 391, 417, 420, 426, 471, 485, 495, 509, 517, 524, 537, 556, 560, 567, 582, 594, 665, 680, 695]}, "(0, ζ, 0)": {"ζ = 0": [0, 0, 0, 101, 113, 124, 127, 128, 157, 161, 162, 168, 168, 178, 189, 190, 191, 200, 221, 221, 230, 244, 253, 262, 268, 286, 286, 292, 297, 307, 308, 318, 323, 326, 336, 355, 356, 367, 369, 370, 371, 394, 395, 420, 435, 465, 479, 502, 523, 530, 540, 542, 549, 561, 566, 566, 641, 656, 663, 693], "ζ = 1/4*": [50, 58, 93, 106, 107, 116, 125, 131, 142, 147, 147, 168, 172, 177, 182, 189, 203, 209, 216, 227, 234, 247, 262, 265, 268, 279, 279, 290, 292, 300, 309, 310, 314, 327, 345, 350, 362, 363, 371, 378, 388, 395, 419, 420, 430, 453, 468, 495, 519, 534, 534, 549, 552, 554, 564, 566, 642, 662, 667, 692], "ζ = 1/2": [85, 94, 95, 100, 103, 103, 126, 131, 136, 137, 159, 164, 166, 179, 198, 201, 206, 216, 221, 226, 244, 244, 249, 256, 258, 266, 271, 290, 297, 299, 303, 305, 321, 326, 331, 356, 356, 362, 393, 395, 400, 402, 410, 419, 437, 449, 478, 486, 503, 522, 542, 547, 552, 558, 561, 566, 642, 662, 679, 689]}, "(0, 0, ζ)": {"ζ = 0": [0, 0, 0, 101, 116, 123, 127, 128, 157, 161, 162, 168, 168, 173, 185, 189, 190, 198, 221, 224, 224, 247, 253, 262, 267, 282, 286, 292, 295, 304, 316, 318, 321, 326, 348, 355, 367, 369, 370, 371, 378, 394, 395, 414, 435, 465, 473, 502, 509, 526, 530, 542, 549, 559, 561, 589, 643, 656, 658, 693], "ζ = 1/4*": [50, 61, 81, 105, 114, 120, 128, 132, 141, 144, 158, 160, 169, 171, 188, 193, 195, 204, 225, 226, 233, 251, 251, 264, 264, 280, 284, 289, 289, 309, 310, 315, 326, 337, 345, 352, 363, 366, 367, 389, 391, 399, 425, 433, 436, 455, 480, 498, 499, 511, 537, 539, 555, 557, 563, 575, 644, 655, 664, 690], "ζ = 1/2": [89, 89, 101, 101, 109, 109, 129, 129, 143, 143, 147, 147, 165, 165, 203, 203, 215, 215, 218, 218, 244, 244, 258, 258, 262, 262, 282, 282, 302, 302, 308, 308, 337, 337, 350, 350, 351, 351, 397, 397, 405, 405, 433, 433, 458, 458, 493, 493, 506, 506, 530, 530, 552, 552, 563, 563, 649, 649, 680, 680]}}, "density_of_states": {"bin_width_cm-1": 40, "percent_of_modes": [0, 2, 8, 9, 7, 8, 9, 9, 8, 7, 6, 4, 4, 10, 2, 1, 3, 2]}, "mean_frequency_cm-1": 328, "mean_frequency_by_element_cm-1": {"La": 142, "Y": 175, "Ga": 237, "O": 415}, "debye_temperature_of_the_mean_frequency_K": 630, "widest_gap_cm-1": 0, "zero_point_energy_meV_per_atom": 61.1, "vibrational_free_energy_meV_per_atom": {"50 K": 61, "100 K": 60, "200 K": 50, "298 K": 34, "600 K": -55, "1000 K": -230}, "vibrational_entropy_J_per_K_mol_atoms": {"50 K": 1.0, "100 K": 4.6, "200 K": 12.9, "298 K": 20.1, "600 K": 35.4, "1000 K": 47.7}, "isochoric_heat_capacity_J_per_K_mol_atoms": {"50 K": 2.7, "100 K": 8.1, "200 K": 16.0, "298 K": 19.8, "600 K": 23.4, "1000 K": 24.4}, "isochoric_specific_heat_at_298_K_J_per_g_K": 0.428, "mean_on_site_force_constant_N_per_m": {"La": 216, "Y": 201, "Ga": 269, "O": 182}, "rms_displacement_along_one_axis_at_298_K_Å": {"La": 0.067, "Y": 0.068, "Ga": 0.06, "O": 0.076}, "rms_displacement_along_one_axis_at_0_K_Å": {"La": 0.032, "Y": 0.036, "Ga": 0.035, "O": 0.055}, "rms_displacement_by_axis_at_298_K_Å": {"La": {"a": 0.066, "b": 0.067, "c": 0.069}, "Y": {"a": 0.069, "b": 0.07, "c": 0.066}, "Ga": {"a": 0.059, "b": 0.06, "c": 0.06}, "O": {"a": 0.076, "b": 0.075, "c": 0.076}}}, "ground_state": {"method": "r²SCAN", "program": "dft", "energy_above_hull_meV_per_atom": 37, "magnetic_order": "none"}, "notes_on_the_results": {"notes": ["The optical frequencies at Γ are without the shift of the longitudinal modes, which takes none above the highest.", "The zone's boundary is listed only where a wave doubles the cell. The softest mode there has 63% of its kinetic energy on La, 22% on Ga and 14% on O, and moves the atoms mostly along b. La moves furthest.", "The spectrum has no gap wider than 6 cm⁻¹."]}, "run_times": {"this_property": ["r²SCAN single point, 35 runs (20 atoms, 64 k-points): 24 to 33 s each on 4 vCPUs (AMD EPYC), summing to 17 min.", "r²SCAN single point, 111 runs (40 atoms, 32 k-points): 12 to 23 s each on 16 vCPUs, summing to 31 min.", "r²SCAN DFPT permittivity and Born charges with their ground state (20 atoms, 36 k-points, further k-points of its own for the field's response): 22 s on 16 vCPUs (AMD EPYC).", "phonopy, phonon spectrum and thermal properties from given force constants (20 atoms): 7 s on 4 vCPUs (Intel Xeon).", "phonopy, phonon density of states from given force constants (20 atoms): 2 s on 4 vCPUs (Intel Xeon).", "phonopy, phonon dispersion from given force constants (20 atoms): 2 s on 4 vCPUs (Intel Xeon).", "Together these used 9.5 vCPU-hours."]}}